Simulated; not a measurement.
{"formula": "ErCo5P3", "space_group": "Pnma", "property": "magnetic ground state among collinear orders", "method": {"name": "r²SCAN", "program": "our DFT code", "known_error": "On metals of V to Ni other than oxides and halides in our tests, it told rightly whether a magnet has a net moment or is an antiferromagnet in 82 of 96, made strong magnets' net moments 14% too large on average, and gave moments to 13 of 22 that have no magnetic order. Its competing phases and elements may have used any of our builds. Put on one zero, their energies agreed within 0.13 meV per atom in nine of ten, but about one magnetic run in fifty ended in another state."}, "notes": ["The moments are spins alone, and a site's is that within a sphere whose radius is about 0.4 of its atom's shortest bond.", "A label such as Co1 counts that element's sites, in the structure's order.", "Er is calculated as trivalent, with its 4f electrons held in the core, so their moment and levels are left out. Its PAW file is pslibrary's, regenerated with an added f projector that was set by agreement with VASP.", "Plain r²SCAN's moments in the antiferromagnetic metals that we tested were about right where the measured ones are large, but 1 to 2 μB too high where those are about 2 μB or less. Plain r²SCAN also gives moments, small or large, to many metals that have no magnetic order."], "caution": "Some of these results are doubtful; see the notes after them.", "values": {"magnetic_order_without_4f_moments": "antiferromagnetic", "kind_of_order_is_decided_in_this_method": false, "net_moment_without_4f_moments_μB_per_formula_unit": 0.0, "site_moments_without_4f_moments_μB": {"Co1": [0.64, -0.64], "Co2": [0.16, -0.16], "Co3": [0.26, -0.26], "Co4": [0.57, -0.57], "Co5": [1.4, -1.4]}, "list_of_orders": [{"order": "spins opposed in all of the Co3–Co3 pairs at 2.49 Å, 1/3 of the Co1–Co2 pairs at 2.56 Å, all of the Co2–Co3 pairs at 3.45 Å and half of the Co1–Co4 pairs at 4.07 Å (0.2 to 1.4 μB on only 85% of the Co)", "energy_meV_per_magnetic_atom": -2.8}, {"order": "spins opposed in all of the Co1–Co4 pairs at 4.07 Å (0.4 to 1.3 μB on only 3/5 of the Co)", "energy_meV_per_magnetic_atom": -2.4}, {"order": "spins opposed in all of the Co3–Co3 pairs at 2.49 Å and none of the Co1–Co4 pairs at 4.07 Å (0.3 to 1.4 μB on only 4/5 of the Co)", "energy_meV_per_magnetic_atom": -1.3}, {"order": "parallel spins (0.4 to 1.3 μB on only 3/5 of the Co)", "energy_meV_per_magnetic_atom": 0}]}, "structure": {"cell": {"a": 11.619, "b": 3.635, "c": 10.151}, "sites": [["Er", "4c", 0.202, 0.25, 0.0816], ["Co", "4c", 0.1757, 0.25, 0.7791], ["Co", "4c", 0.198, 0.25, 0.3829], ["Co", "4c", 0.4324, 0.25, 0.967], ["Co", "4c", 0.4872, 0.25, 0.5931], ["Co", "4c", 0.4921, 0.25, 0.2133], ["P", "4c", 0.1134, 0.25, 0.5808], ["P", "4c", 0.3673, 0.25, 0.7702], ["P", "4c", 0.3915, 0.25, 0.398]], "relaxed_in": "r²SCAN", "starting_structure": "a calculated one from the Materials Project"}, "ground_state": {"method": "r²SCAN", "program": "our DFT code", "energy_above_hull_meV_per_atom": 0}, "notes_on_the_results": {"notes": ["By their coarse meshes of k-points, the list's energies can be several meV off.", "The magnetic order is undecided, since the lowest states are too close to rank with confidence. One of them has a net moment of 1.0 μB per formula unit, and the values are for another. Spins are parallel out to 2.55 Å, and opposed in all of the Co4–Co4 pairs at 2.64 Å and in none of the Co4–Co5 pairs at 2.69 Å. That leaves out the Co atoms with smaller moments. The spins form (001) layers 1.6 to 1.9 Å apart, three up and three down.", "This is the lowest state found from 59 collinear starts. The list's distances and energies, per magnetic atom, are from rougher runs with fewer k-points, on the structure relaxed from parallel spins. The order that ends lowest has all of Co3–Co3 at 2.49 Å, none of Co1–Co2 at 2.56 Å, all of Co2–Co3 at 3.45 Å and none of Co1–Co4 at 4.07 Å opposed. With the two compared states relaxed and with the full k-points, this state lies 4.6 meV per magnetic atom below parallel spins. The list leaves out further states, from +3.5 up. The atoms that count as magnetic here are 3/5 of the Co."]}}